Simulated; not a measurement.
{"formula": "Ho2Si4CN6", "space_group": "P2_1/c", "property": "point defect", "of": {"defect": "Mg on Ho's site", "site": ["Ho", "4e", 0.1707, 0.0669, 0.9057]}, "method": {"name": "r²SCAN supercell at one k-point, searched from several starting structures in PBEsol, relaxed in VASP, given its energies by single points in our DFT code, corrected for its size, and set against HSE06's band edges", "program": "VASP 6.6.1 for the supercells' structures, with our DFT code for their energies, our DFT code for the band edges and the permittivity, and pydefect 0.10.1 for the correction", "known_error": "Twenty-four acceptors' levels were 0.26 eV from measured ones on average, and mostly too deep, and localised holes were up to 0.8 eV too deep; formation energies were 0.5 eV off for Schottky and Frenkel pairs, nearly all in halides, and a like calculation of neutral oxygen vacancies was 0.8 eV off. All those tests but the oxygen vacancies' had VASP's energies for the supercells, and not our DFT code's. The cells weren't relaxed again in our DFT code, which would usually change the energies only slightly. A capture's relaxation and emission peak are more sensitive to that."}, "notes": ["Charges from +1 to −1 were calculated, in a supercell of 104 atoms whose images lie 11.5 Å apart. There, at one mean-value k-point, away from Γ, VASP relaxed nine defect structures with PBEsol, and then, with r²SCAN, the best at each charge that the defect held. A relaxation stops, often at its first step in the second functional, once it is predicted to gain under 4 meV more in the first or 8 meV in the second, and that gain is counted. One that runs out of steps may have up to 50 meV left. The size correction (after Kumagai and Oba) uses a static permittivity of 14.0 to 18.9 by axis. Of two sites it is on the one that is lowest at a charge of −1, by 0.16 eV in PBEsol. Its other charges were started only there, and on another site its levels may differ.", "Aligned by the mean electrostatic potential, HSE06's valence-band top lies 0.59 eV below r²SCAN's, and its conduction-band bottom 0.17 eV above r²SCAN's, whose gap is 3.67 eV with the supercell's settings. The 4f electrons of Ho are held in the core, so any band edge, level or trapping that they would bring is left out. Unless it is said below, a deep level stays put while those edges move, so its depth changes by that edge's shift.", "The remaining notes are on the crystal's structure and ground state.", "Ho is calculated as trivalent, with its 4f electrons held in the core, so their moment and levels are left out. Its PAW file is pslibrary's, regenerated with an added f projector that was set by agreement with VASP.", "The gap in r²SCAN is usually too narrow, but the 4f levels that are left out, above all Pr's and Tb's, can really lie inside a wide gap, and make the real one narrower still."], "caution": "Some of these results are doubtful; see the notes after them.", "structure": {"cell": {"a": 5.901, "b": 9.9, "c": 11.839, "beta": 119.6}, "sites": [["Ho", "4e", 0.1552, 0.0877, 0.4175], ["Ho", "4e", 0.1707, 0.0669, 0.9057], ["Si", "4e", 0.1786, 0.2269, 0.6589], ["Si", "4e", 0.2974, 0.7046, 0.8234], ["Si", "4e", 0.3354, 0.7124, 0.5792], ["Si", "4e", 0.4957, 0.521, 0.2502], ["C", "4e", 0.475, 0.7089, 0.247], ["N", "4e", 0.0056, 0.2099, 0.0014], ["N", "4e", 0.021, 0.2388, 0.2466], ["N", "4e", 0.2023, 0.0532, 0.6362], ["N", "4e", 0.2561, 0.5348, 0.7769], ["N", "4e", 0.4409, 0.5445, 0.6009], ["N", "4e", 0.4598, 0.7126, 0.9902]], "relaxed_in": "r²SCAN", "starting_structure": "a calculated one from the Materials Project"}, "values": {"host_band_gap_eV": 4.42, "stable_charges": [0, -1], "further_charges_may_be_stable": true, "transition_levels": [{"charges": "0/-1", "above_valence_band_eV": 0.8, "below_conduction_band_eV": 3.62, "kind": "hole localised at the defect"}], "formation_energy_with_fermi_level_at_valence_band_top_eV": {"0": 2.58, "-1": 3.38}, "formation_energy_with_fermi_level_in_mid_gap_eV": 1.17, "growth_for_these_energies": {"favours_the_defect": "most", "chemical_potentials_from_elements_at_0_K_eV": {"Mg": -1.29, "Ho": -2.7}, "in_equilibrium_with": ["elemental C", "solid SiC from the Materials Project", "solid Si₃N₄ from the Materials Project", "solid MgSiN₂ from the Materials Project"]}, "unpaired_electrons_outside_4f_shells": {"0": 1, "-1": 0}, "capture_of_a_carrier": {"charge_before": 0, "captures": "electron", "zero_phonon_line_eV": 3.62, "relaxation_energy_eV": 0.77, "mean_phonon_energy_meV": 67, "huang_rhys_factor": null, "classical_barrier_to_nonradiative_capture_eV": 2.62, "emission_peak_if_radiative_eV": 2.85, "emission_width_at_300_K_eV": 0.58}}, "ground_state": {"method": "r²SCAN", "program": "our DFT code", "energy_above_hull_meV_per_atom": 0, "magnetic_order_without_4f_moments": "none"}, "notes_on_the_results": {"notes": ["The formation energies and levels are from single points in our DFT code with r²SCAN, at the same k-point, on the structures that VASP relaxed: the perfect cell's and the defect's at a charge of −1, and also as the trapped hole distorts it. The elements' energies are our DFT code's too, as the chemical potentials are. The structures, the spins, the orbitals that decide which states count and the relaxation that follows a capture are VASP's. So are r²SCAN's own gap and band edges above. Our DFT code holds the 4f electrons of Ho in the core too, with an f projector that was set by agreement with VASP.", "At the level (0/−1) the hole is localised on a single N (one with 1 Ho, 1 Mg and 2 Si neighbours). Its energy is taken from the orbital that it empties, in the distorted cell with that orbital filled, since r²SCAN would spread it out, and moves with the valence-band top from r²SCAN to HSE06. It isn't known whether the defect can turn positive, since no starting structure put a second hole into the first one's distortion.", "At a charge of −1, it has 5 N at 2.17 to 2.64 Å, where Ho had 5 N at 2.31 to 2.53 Å. At a charge of 0 the defect has the localised hole. 51% of its orbital is on one N, with 24% in all on three more N nearby. The first N's 2 bonds to Si, of 1.74 Å, hardly change, its bond to Ho, of 2.33 Å, lengthens by 0.03 Å, and its bond to Mg, of 2.39 Å, lengthens by 0.88 Å. The N moves 0.47 Å relative to those neighbours.", "At a charge of 0 the defect can capture an electron from the conduction-band bottom, which frees 3.62 eV. The atoms then move, by 4.7 amu^½ Å in mass-weighted distance, and give 0.77 eV to phonons, so the emission peaks at 2.85 eV. Of that relaxation, 0.22 eV is the correction for the cell's size, mostly for the ions' polarisation beyond it. The motion and its forces are only those within the cell. By the forces that set off that motion, the phonons' mean energy is 67 meV, and so the Huang–Rhys factor is 11. That makes the band 0.54 eV wide at half its height in the cold, and 0.58 eV at 300 K. The two states' parabolas cross 2.6 eV up, which is the classical barrier to capture without light. Any error in HSE06's gap passes into these energies. Stiff modes rule the phonons' mean energy, and far softer ones the atoms' motion, so that Huang–Rhys factor can't be trusted. In our tests in GaN, this method's emission peaks were 0.15 to 0.9 eV too low.", "N₂ is taken as no richer than at 1000 K and 1 bar, and all else is at 0 K. With the Fermi level less than 1.04 eV below the conduction-band bottom its energy is below zero, so it would form until it had pushed the Fermi level back.", "Only the nearest neighbours are listed, so longer bonds may be left out. HSE06 often makes so wide a gap too narrow, by a few tenths of an eV or, in the widest, by over 2 eV, so levels may lie further from one edge or both than is given, and one just inside the true gap may be missed. The edges' error also passes into the formation energies of charged states, and of those with a shallow or localised carrier."]}, "run_times": {"this_property": ["Our DFT code, r²SCAN single point (52 atoms, 16 k-points): 12 s on 16 vCPUs (Intel Xeon).", "Our DFT code, HSE06 single point with band energies (52 atoms, 8 k-points, bands at 2 k-points): 5.1 min on 16 vCPUs (Intel Xeon).", "Our DFT code, r²SCAN single point with band energies (52 atoms, 45 k-points, bands at 4 k-points): 22 s on 16 vCPUs (Intel Xeon).", "Our DFT code, r²SCAN DFPT Γ-point phonons, permittivity and Born charges with their ground state (52 atoms, 16 k-points, 72-point k-mesh for the field's response in a reduced basis): 91 min on 16 vCPUs (Intel Xeon).", "pydefect, finite-size charge corrections, 18 runs: 2 to 4 s each on 4 vCPUs (AMD EPYC), summing to 51 s.", "Our DFT code, r²SCAN single point, 3 runs (104 atoms, 1 k-point): from 25 s to 36 s (charged cell) on 16 vCPUs (Intel Xeon), summing to 97 s.", "Our DFT code, r²SCAN single point with band energies (52 atoms, 45 k-points, bands at 12 k-points): 51 s on 16 vCPUs (Intel Xeon).", "Its runs, timed or not, include those on the perfect crystal, and any on an element, but not those behind its hull of competing phases."]}}